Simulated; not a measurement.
{"formula": "BaPr2ZnS5", "space_group": "I4/mcm", "property": "band gap under pressure", "method": {"name": "r²SCAN, from cells of slightly less and more volume with the shape and atoms relaxed, at 0 K", "program": "our DFT code", "known_error": "In our tests of r²SCAN on nine mostly stiff crystals without moments, the gap's dE/d ln V was on average 1.0 eV from the measured one and its dE/dP 7 meV per GPa, though a soft crystal's error per GPa can be many times that; none of those tests used our PAW files with 4f in the core."}, "notes": ["With 4f held in the core, the band edges are those of the other electrons, and the real crystal may have a 4f level between them.", "The remaining notes are on the crystal's structure and ground state.", "Pr is calculated as trivalent, with its 4f electrons held in the core, so their moment and levels are left out. Its PAW file is pslibrary's, regenerated with an added f projector that was set by agreement with VASP.", "The gap in r²SCAN is typically 20 to 30% too narrow, by our tests."], "structure": {"cell": {"a": 7.947, "c": 13.659}, "sites": [["Ba", "4a", 0, 0, 0.25], ["Pr", "8h", 0.1621, 0.6621, 0], ["Zn", "4b", 0, 0.5, 0.25], ["S", "4c", 0, 0, 0], ["S", "16l", 0.1488, 0.6488, 0.3646]], "relaxed_in": "r²SCAN", "starting_structure": "a measured one from the Crystallography Open Database"}, "values": {"gap_slope_with_pressure_meV_per_GPa": -27.7, "gap_slope_with_log_volume_eV": 1.82, "least_direct_gap_slope_with_log_volume_eV": 1.82, "hydrostatic_bulk_modulus_GPa": 65.8}, "ground_state": {"method": "r²SCAN", "program": "our DFT code", "energy_above_hull_meV_per_atom": 5, "band_gap_eV": 1.58, "magnetic_order_without_4f_moments": "none"}, "notes_on_the_results": {"notes": ["With 2% less and more volume (steps of 0.02 in ln V), and the shape and atoms relaxed, the pressure changes by +1.37 and −1.26 GPa, which is a bulk modulus of 65.8 GPa. Each 1% of volume changes a by 0.35% and c by 0.30%.", "The r²SCAN gap changes by −35 meV when squeezed and by +37 meV when stretched, so dE/d ln V is 1.82 eV and dE/dP is −27.7 meV per GPa.", "The gap stays direct, so the least direct gap has nearly the same slope."]}, "run_times": {"this_property": ["Our DFT code, r²SCAN relaxation in a fixed cell, 5 runs (18 atoms, 5×5×5 k-mesh): from 7 s (1 step) to 17 s (4 steps) on 16 vCPUs (AMD EPYC), summing to 63 s.", "Our DFT code, r²SCAN single point with band energies, 3 runs (18 atoms, 3×3×3 k-mesh, bands at 32 k-points): 9 to 12 s each on 16 vCPUs (AMD EPYC), summing to 30 s.", "Together these used 25 vCPU-minutes."]}}